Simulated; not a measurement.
{"formula": "ZrRu", "space_group": "Pm-3m", "property": "phonon-limited electrical resistivity", "method": {"name": "Harmonic phonons and their coupling to the electrons by linear response in r²SCAN, without spin–orbit coupling, and then the Boltzmann equation, whose result our own script scales to the converged plasma energy", "program": "dft", "known_error": "In our tests it gave 0.35 to 1.6 times the measured resistivities of 37 compounds, and typically 0.85 times."}, "notes": ["The mesh of phonons stands for a supercell 14 Å wide. The electrons' smearing of 0.4 eV, with which the phonons were calculated, can hide a weak charge-density wave. For the sums over the Fermi surface, the phonons and their coupling were interpolated onto a much denser mesh.", "The wire is a square one along an edge of the cubic cell, whose walls scatter every electron diffusely. Wires in other directions may differ: in our two tests on cubic metals, they gave up to 7% more in NiAl, and about twice as much in ReO₃.", "In our tests on 20 superconductors, λ in r²SCAN was typically 1.5 times the value inferred from experiment."], "caution": "Some of these results are doubtful; see the notes after them.", "values": {"resistivity_300K_microohm_cm": 6.1, "resistivity_rise_300K_percent_per_K": 0.37, "resistivity_77K_microohm_cm": 0.76, "resistivity_of_8nm_wire_along_best_of_three_axes_300K_microohm_cm": 30, "current_weighted_mean_free_path_300K_nm": 36, "drude_lifetime_300K_fs": 35, "electronic_thermal_conductivity_by_wiedemann_franz_300K_W_per_m_K": 120, "plasma_energy_eV": 4.8, "root_mean_square_fermi_speed_1e6_m_per_s": 0.8, "states_of_both_spins_at_fermi_level_per_eV_per_atom": 0.24, "electron_phonon_coupling_lambda": 0.16, "transport_electron_phonon_coupling": 0.15, "phonon_energy_below_which_half_of_the_transport_coupling_lies_meV": 22, "phonon_energy_below_which_half_of_the_resistivity_at_77K_lies_meV": 20}, "structure": {"cell": {"a": 3.259}, "sites": [["Zr", "1a", 0, 0, 0], ["Ru", "1b", 0.5, 0.5, 0.5]], "relaxed_in": "r²SCAN", "starting_structure": "a measured one from the Crystallography Open Database"}, "ground_state": {"method": "r²SCAN", "program": "dft", "energy_above_hull_meV_per_atom": 0, "magnetic_order": "none"}, "notes_on_the_results": {"notes": ["In μΩ cm, the resistivity is 1207 times the transport coupling, λ_tr, over the square of the plasma energy in eV, times 0.94 for how fully 300 K excites the phonons, and times 0.82 for the rest: the current favours the states that scatter least, and the bands change within kT of the Fermi level. The rise with temperature and the value at 77 K are by Ziman's formula, which at 77 K lay 10 to 80% above the full Boltzmann equation in our tests.", "The mean free path isn't scaled to the converged plasma energy, and its convergence with the mesh for the Fermi surface wasn't checked. With an eighth of the points on the mesh for the Fermi surface, the resistivity comes out 2% lower, and the wire's differs by 2%. The full mesh's density of states is within 3% of the converged one. The phonons' own mesh wasn't refined. At q = (0.5, 0, 0) and q = (0.5, 0.5, 0) in the reciprocal axes of the cell that is given, where a distortion would double the primitive cell, the phonons are merely interpolated, so an instability there could be missed."]}, "run_times": {"this_property": ["r²SCAN single point (2 atoms, 256 k-points): 4 s on 4 vCPUs (Intel Xeon Platinum 8259CL).", "r²SCAN relaxation, 2 runs (2 atoms, 2 steps): 3 s (2,916 k-points) and 11 s (6,912 k-points) on 4 vCPUs (Intel Xeon).", "r²SCAN DFPT electron–phonon coupling with its ground state, Boltzmann resistivity and Eliashberg equations (2 atoms, 1,458 k-points, 54-point q-mesh, 35,152-point fine k- and q-mesh): 3.6 min on 16 vCPUs (AMD EPYC).", "Together these used 58 vCPU-minutes."]}}